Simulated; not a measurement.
{"material": "amorphous Al₇₀Si₂₂Ti₈ oxide", "nominal_atomic_percent": {"Al": 26.42, "O": 62.26, "Si": 8.3, "Ti": 3.02}, "how_its_cells_were_made": "The learned potential PET-MAD-S 1.6 cooled 6 melts of about 98 atoms (starting temperature 3700 to 4200 K) at 82 to 92 K/ps, with its pressure corrected to DFT's, to 45% of their starting temperature, and then to 300 K in a few ps. VASP, in r²SCAN+rVV10 without spin, then relaxed each glass's atoms and volume at 0 K. Springs kept the hot anions from pairing. So fast a quench leaves more disorder than a real glass has, and the composition may really crystallise or unmix.", "cells": 6, "density": {"method": "The volume that VASP's r²SCAN+rVV10 gave after the learned potential's quench.", "known_error": "It was 4% from the measured density (root mean square) in 45 oxide glasses and dense films.", "g_per_cm3": 3.06}, "thermal_conductivity": {"method": "Calculated by the harmonic theory of Allen and Feldman, in r²SCAN+rVV10 without spin, by our plane-wave PAW DFT code. That relaxed each cell's atoms again at its volume, to 0.003 eV/Å, and found its force constants by perturbation theory, at 500 eV and Γ. They were interpolated to 4×4×4 wavevectors, with the long-ranged forces of the Born charges. A mode's diffusivity sums its couplings to the others by the heat flux, and we gave that sum's delta function a Gaussian's standard deviation of 1.5 to 1.6 meV, which is four spacings of the lower half of the modes. The modes have Bose–Einstein statistics, and the structure is frozen at every temperature. Anharmonicity, the long free paths of sound waves, any electrons' heat and a film's interfaces are left out.", "known_error": "It usually reads low, and it failed its check on films. For about 55 bulk oxide glasses at room temperature, it gave a median 0.8 of the measured value, and 0.65 to 1.1 for eight in ten. About a quarter of those were measured as diffusivities, which we multiplied by our own heat capacities. For 19 oxide and nitride films the median was 0.8 too, but that range was 0.5 to 1.6, and it predicted the changes between one laboratory's films no better than assuming none. In–Zn and In–Ga–Zn oxides read 0.45 to 0.75, and no oxide of Hf or Zr could be checked. Other temperatures are nearly unchecked, and the cold values can be much lower still, as Si₃N₄'s was at 100 K.", "numerical_tests": "In tests on three to fourteen oxide cells each, other k-points, a higher cutoff or HSE06 moved the value at 300 K by under 2%. Twice the atoms moved Al₂O₃'s by 2%, and SiO₂'s by −1 ± 8%. VASP's force constants, with our own sum, agreed within 3% in two cells.", "at_300_k_w_per_m_k": 1.28, "its_standard_error_over_the_cells": 0.03, "by_cell_at_300_k_w_per_m_k": {"1": 1.22, "2": 1.24, "3": 1.34, "4": 1.24, "5": 1.27, "6": 1.39}, "thermal_diffusivity_at_300_k_mm2_per_s": 0.551, "by_temperature_w_per_m_k": {"100 K": 0.519, "150 K": 0.799, "200 K": 1.01, "250 K": 1.17, "300 K": 1.28, "400 K": 1.43, "500 K": 1.52, "600 K": 1.57}}, "minimum_thermal_conductivity": {"method": "Cahill and Pohl's formula, for comparison, with the speeds of sound from Voigt's averages of VASP's r²SCAN+rVV10 elastic constants. For those a learned potential proposed how the ions follow a strain.", "known_error": "For about 75 oxides and nitrides, the value at 300 K was a median 1.0 times the measured one, and 0.7 to 1.6 for eight in ten. Such cells' Young's moduli average about a fifth under the measured ones, so the speeds are probably a tenth low.", "longitudinal_and_transverse_speeds_km_per_s": [7.24, 4.03], "at_300_k_w_per_m_k": 1.3, "at_high_temperature_w_per_m_k": 1.7}, "thermodynamics": {"method": "Our harmonic sums over the same r²SCAN+rVV10 modes of our DFT code, at constant volume.", "known_error": "They weren't checked against measurements. They leave out anharmonicity, expansion, the glass transition and the configurational entropy.", "heat_capacity_j_per_g_k": {"100 K": 0.231, "150 K": 0.397, "200 K": 0.543, "250 K": 0.663, "300 K": 0.76, "400 K": 0.897, "500 K": 0.982, "600 K": 1.04}, "vibrational_entropy_at_300_k_j_per_k_and_mole_of_atoms": 13.5, "zero_point_energy_mev_per_atom": 93.1}, "vibrations": {"method": "Our sums over the same harmonic r²SCAN+rVV10 modes and Allen–Feldman diffusivities of our DFT code, with the cells pooled. A participation ratio is 1 where all atoms share a mode's energy equally.", "known_error": "They weren't checked against measurements. In four cells of various glasses, VASP's wavenumbers agreed within about 5 cm⁻¹ (root mean square). So small a cell describes the lowest band poorly, and overstates a localised mode's participation ratio.", "columns": ["per cent of the modes", "their mean diffusivity in mm²/s", "per cent of the conductivity at 300 K", "their mean participation ratio at Γ", "per cent of the infrared intensity at Γ, by the Born charges of every cell"], "by_wavenumber_per_cm": {"0 to 100": [3.0, 1.18, 9.8, 0.36, 0.5], "100 to 200": [11.3, 0.736, 22.7, 0.47, 1.8], "200 to 300": [14.3, 0.632, 22.9, 0.49, 3.8], "300 to 400": [14.1, 0.546, 17.4, 0.49, 7.8], "400 to 500": [11.9, 0.471, 11.1, 0.47, 11.6], "500 to 600": [10.9, 0.393, 7.1, 0.42, 14.2], "600 to 700": [10.0, 0.334, 4.5, 0.36, 15.8], "700 to 800": [7.6, 0.265, 2.2, 0.29, 12.6], "800 to 900": [6.4, 0.232, 1.2, 0.19, 13.3], "900 to 1000": [5.1, 0.198, 0.7, 0.13, 7.5], "1000 to 1100": [3.6, 0.151, 0.3, 0.08, 6.6], "1100 to 1200": [1.6, 0.137, 0.1, 0.04, 4.0], "1200 to 1300": [0.1, 0.111, 0.0, 0.02, 0.4]}}, "dielectric_response": {"method": "Perturbation theory in r²SCAN+rVV10 by our DFT code, on a shifted 2×2×2 mesh, with the ions' part from the harmonic modes at Γ. One soft mode can dominate that part in a cell, so these are medians over every cell.", "known_error": "These weren't themselves checked against measurements. In 356 oxide cells both constants were a median 2% above those of a method in VASP, whose static constant erred by about 25% against measured oxides. That one was 1.6 to 1.8 times too high for five of nine films with much La or Zr, and only 0.4 to 0.6 of the four highest measured constants, those of Nb₂O₅, SrTa₂O₆, LaLuO₃ and a bismuth borate.", "electronic_dielectric_constant": 2.86, "static_dielectric_constant": 8.82, "mean_born_charges_e": {"Al": 2.83, "O": -1.83, "Si": 3.26, "Ti": 3.86}}, "run_times": ["r²SCAN+rVV10 relaxation, perturbation theory with a field and Allen–Feldman sums in our DFT code, 6 runs (98 to 101 atoms): 265 to 393 s each on 16 vCPUs (AMD EPYC)."]}